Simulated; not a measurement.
{"formula": "Cs2ZnBr4", "space_group": "P2_1/m", "property": "band gap", "method": {"name": "HSE06, without phonons or spin–orbit coupling, but for the values that name the coupling", "program": "dft"}, "structure": {"cell": {"a": 7.154, "b": 7.533, "c": 10.225, "beta": 110.48}, "sites": [["Cs", "2e", 0.1587, 0.25, 0.3967], ["Cs", "2e", 0.3028, 0.25, 0.9702], ["Zn", "2e", 0.6676, 0.25, 0.7685], ["Br", "2e", 0.8344, 0.25, 0.023], ["Br", "2e", 0.9021, 0.25, 0.6494], ["Br", "4f", 0.4561, 0.5064, 0.7081]], "relaxed_in": "r²SCAN+rVV10", "starting_structure": "a guess, made by putting other elements into another crystal's structure, and relaxing or resizing it with learned potentials"}, "values": {"band_gap_eV": 5.02, "gap_type": "direct", "valence_top_at": "Γ", "conduction_bottom_at": "Γ", "least_direct_gap_eV": 5.02, "band_gap_with_spin_orbit_eV": 4.94}, "ground_state": {"method": "r²SCAN+rVV10", "program": "dft", "energy_above_hull_meV_per_atom": 0, "band_gap_eV": 4.33, "magnetic_order": "none"}, "notes_on_the_results": {"notes": ["The gap with spin–orbit coupling is HSE06's, less the 0.08 eV that the coupling takes from the gap in r²SCAN on this structure."], "on_the_method": {"known_error": "In our tests on ten ionic halides to which it gave 4 to 6 eV, HSE06 was 1.1 to 2.6 eV narrower than the measured band gap."}}, "run_times": {"this_property": ["HSE06 single point with band energies (14 atoms, 12 k-points, bands at 6 k-points): 22 s on 16 vCPUs (Intel Xeon).", "r²SCAN single point, 2 runs (14 atoms): 9 s (24 k-points) and 29 s (72 k-points) on 4 vCPUs (Intel Xeon).", "r²SCAN single point with band energies (14 atoms, 24 k-points, bands at 55 k-points): 17 s on 16 vCPUs (Intel Xeon).", "r²SCAN single point with band energies (14 atoms, 24 k-points, bands at 5 k-points): 11 s on 4 vCPUs (Intel Xeon).", "r²SCAN+SOC single point with band energies (14 atoms, 24 k-points, with a search for the band edges over many further k-points): 20 s on 16 vCPUs (Intel Xeon).", "Together these used 19 vCPU-minutes.", "Of these, the runs added for a study of the band edges with spin–orbit coupling (methods run: r²SCAN, r²SCAN+SOC) used 13 vCPU-minutes.", "A calculation may also rest on runs that weren't added for it."]}}